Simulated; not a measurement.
{"formula": "Mg3RuGa2", "space_group": "Immm", "property": "Mössbauer parameters", "of": {"nucleus": "99Ru"}, "method": {"name": "r²SCAN", "program": "dft", "known_error": "In our tests its isomer shifts missed 11 measured ones by 0.06 mm/s on average, of a range of 1.9."}, "notes": ["The parameters are for atoms at rest. Velocities are for the γ ray of 89.4 keV. The coupling is eQVzz, for the excited level's tabulated quadrupole moment Q of +231 mb (Stone, IAEA, INDC(NDS)-0833, 2021).", "The isomer shift is against Ru metal, from the density at the nucleus by a straight line that is fitted to the measured shifts of 11 sites. Four of those are complex ions, which we calculated in salts of our own choice. We haven't compared this nucleus's calculated couplings with measured ones."], "caution": "Some of these results are doubtful; see the notes after them.", "structure": {"cell": {"a": 3.275, "b": 4.374, "c": 14.832}, "sites": [["Mg", "2a", 0, 0, 0], ["Mg", "4j", 0.5, 0, 0.1832], ["Ru", "2c", 0.5, 0.5, 0], ["Ga", "4j", 0.5, 0, 0.371]], "relaxed_in": "r²SCAN", "starting_structure": "a calculated one from the Alexandria database"}, "values": {"sites": {"Ru": {"isomer_shift_mm_per_s": -0.45, "quadrupole_coupling_mm_per_s": 0.05, "Vzz_1e21_V_per_m2": 0.6, "asymmetry": 0.43, "Vzz_axis": "along b"}}}, "ground_state": {"method": "r²SCAN", "program": "dft", "energy_above_hull_meV_per_atom": 37, "magnetic_order": "none"}, "notes_on_the_results": {"notes": ["At Ru, a coarser mesh of k-points changes the quadrupole coupling by 0.01 mm/s.", "By Löwdin's projections, Ru's d orbitals hold 7.84 electrons, and dxy + dx²−y² − (dxz + dyz)/2 − dz² is −0.45, with z along the axis of Vzz. These counts move charge from anions to cations, so they compare only between sites with like neighbours, and to about 0.03 electron. A positive imbalance makes Vzz more positive, but uneven p orbitals, which aren't counted, often outweigh it."]}, "run_times": {"this_property": ["r²SCAN single point with electric field gradients, 2 runs (6 atoms): 10 s (1,875 k-points) and 16 s (4,500 k-points) on 16 vCPUs (AMD EPYC).", "r²SCAN single point (6 atoms, 972 k-points): 21 s on 4 vCPUs (AMD EPYC).", "Together these used 8.3 vCPU-minutes."]}}